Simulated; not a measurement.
{"subject": "A step of wet etching: the Ge–H bond of GeH(GeH₃)₂–H, attacked in water by water, with no further water molecules", "context": "The cluster is a free molecule that stands for one site of germanium, with no lattice to hold it. The etchant is met in rinses and every aqueous bath. Clusters and etchants are crossed systematically, so this needn't be a workable etch, and one step's rate isn't a film's etch rate.", "cluster_smiles": "[GeH3][GeH:1]([GeH3])[H:2]", "etchant_smiles": "[OH2:3]", "numbered_atoms": "1 is the centre, 2 leaves it, and 3 or an atom like it attacks. Protons on N, O, S and halogens are free to move, so the names are of the starting forms.", "total_charge": 0, "method": {"search": "A learned potential (OrbMol-v2), with a correction for the solvent that we fitted to DFT, searched at random for the complexes, intermediates and saddles, with protons passing directly or by way of the other molecules. It kept only paths on which the named etchant breaks the named bond, though a water may bind the centre too, and which leave the cluster's other bonds whole. So an attack by another of the molecules, on another bond or on a capping group may be faster. Most of that search ran on a quicker network that we taught to copy the potential, which then refined the lowest. All structures are closed shells, so no path by way of radicals, or of the solid's own electrons and holes, was searched.", "structures_and_vibrations": "B3LYP-D4 in PySCF, in a C-PCM continuum of water with SMD's radii (but at least 2 Å for metals), then converged the lowest candidates, followed each saddle downhill to both its ends by relaxations in short steps, and gave the vibrations, by differences of its forces. Its basis is def2-SVP on H to F, and def2-TZVP on heavier atoms without the main groups' f functions, with diffuse functions on N, chalcogens and halogens. Every structure, vibration and energy here is from DFT or beyond. ", "energies": "Final energies are single points by PySCF, in the def2-TZVPD basis with density fitting, in SMD's continuum of water at 25 °C, with SMD18's radii for Br and I and at least 2 Å for each metal. Elements past Kr have def2's scalar-relativistic core potentials, and there is no other relativity, no spin–orbit coupling and no counterpoise correction. The second continuum is C-PCM, with 1.2 times the van der Waals radii (1.32 Å for H, and at least 2.4 Å for metals) and no surface tensions. The values in a vacuum are on the same structures. There most ions with two or more negative charges don't bind their last electrons, which only the basis holds in. CCSD(T) is a composite estimate of its basis limit in a vacuum, with ωB97M-V's solvation energy added: Hartree–Fock in quadruple zeta, MP2's correlation extrapolated from triple and quadruple zeta (both by PySCF), and Psi4's DLPNO-CCSD(T) less its local MP2 in triple zeta, with its normal cut-offs, but for a tight one on pairs and looser ones on triples. The bases are jun-cc-pV(n+d)Z for H, B to F and Al to Cl, cc-pwCVnZ for the d block, and aug-cc-pwCVnZ less its highest diffuse shell for the heavier p block, with core potentials from Cu on. The d block's outer cores and the heavier p block's d shells are correlated, and other cores are frozen. On 14 small reactions of ours, the local approximation was 0.014 eV (0.6% of their mean size) from canonical CCSD(T) on average, and at most 0.04 eV (3%), and bound every complex a little too weakly.", "charges_and_bond_orders": "Charges, Wiberg's bond orders (both in intrinsic atomic orbitals) and frontier levels are ωB97M-V's in SMD. Atoms are numbered by their lines in that point's own structure, and angles are in degrees.", "free_energies": "A free energy adds to each method's energy the zero-point and thermal terms of a rigid rotor and harmonic oscillator, with Grimme's free-rotor entropy for soft modes, at 1 mol/L. Each state is the lowest arrangement that was found for it, with no symmetry number or entropy of conformers, so values are for one bond. Changes of conformer and of hydrogen bonds, the moves of protons away from an intermediate's centre or within the reactants' and products' complexes, and a metal's uptake of water are all taken to be fast.", "barriers_and_rates": "The barrier is the largest rise in free energy along the path, from the separate reactants, their complex, or any intermediate that is reached before that rise's top. B3LYP-D4, with estimated thermal terms, judges which minima off the path are so reached. But where such a minimum seemed deep enough to raise the barrier, and its way in lay within about 30 kJ/mol of that top, ωB97M-V at 25 °C settles it for all methods. Every method's barrier is along the path that is lowest by ωB97M-V, which needn't be its own lowest. Rates are Eyring's, with no tunnelling or recrossing. The continuum is that of pure water at 25 °C at every temperature, which is a rough stand-in for a hot or concentrated bath, and its own entropy is counted in the energy. Bringing molecules together costs a gas's entropy here, so a barrier from the separate reactants probably grows too fast with temperature, by roughly 15 kJ/mol in 100 K, and these rates give no reliable activation energy."}, "known_errors": "These calculations missed their check against measurements, in every method. On 31 measured rates of molecules in water, ωB97M-V's barriers are 13 kJ/mol (17%) off on average, which is over a hundredfold in rate. It orders 49 of 53 clearly different pairs of molecules' rates rightly, but its differences are about as far off as the measured ones are large. Against 19 etch rates of Si, Ge and their compounds, each taken as one site's barrier, it's 27 kJ/mol (30%) off, and orders only 16 of 21 clear pairs rightly, so it doesn't predict selectivities. Its 22 activation energies are 30 kJ/mol (51%) too low on average. No molecule tested an oxidation, fluoride's attack on Si, or any bond of Si or Ge but Si–O, and nothing tested HfO₂, ZrO₂, a low-k film or any III–V compound but AlN. For bonds of Ge, ωB97M-V rightly makes SiGe slower than Si in TMAH, but with a barrier 40 kJ/mol (46%) too high. That of Ge in H₂O₂ is 57 (83%) too high, which wrongly makes it slower than Si there, though it really etches far faster. In our own tests, three new searches in place of the one, with an earlier and less thorough way of following them up, moved 102 barriers by 4 kJ/mol (6%) on average, 13 of them by over 10, and by at most 26. Converging and vibrating the structures again in a triple-zeta basis on every atom moved 21 smaller cases' barriers by 1.2 kJ/mol (1.4%) on average, and by at most 4. The forces leave out the grid's response. Adding it, on a finer grid, moved 34 structures' free energies by 0.3 kJ/mol on average (0.4% of a typical barrier), and by at most 3.", "separate_reactants": {"about": "The zero of every level is the cluster alone at 1 mol/L, and the etchant together with its waters at 55.3 mol/L, each in the continuum.", "cluster": {"centre": "Ge2", "centre's_charge": 0.15, "centre's_neighbours": [{"atoms": "Ge2–H7", "group": "H, which leaves", "length_ang": 1.546, "bond_order": 0.97, "charge": -0.08}, {"atoms": "Ge2–Ge1", "group": "GeH₃", "length_ang": 2.437, "bond_order": 0.99, "charge": 0.28, "angle_from_the_leaving_atom": 110}, {"atoms": "Ge2–Ge3", "group": "GeH₃", "length_ang": 2.437, "bond_order": 0.99, "charge": 0.28, "angle_from_the_leaving_atom": 110}, {"atoms": "Ge2–H8", "group": "H", "length_ang": 1.546, "bond_order": 0.97, "charge": -0.08, "angle_from_the_leaving_atom": 107}], "highest_filled_eV": -9.348, "lowest_empty_eV": 1.337}, "etchant_with_its_waters": {"molecules": "H₂O", "highest_filled_eV": -11.678}}, "mechanism": "direct: no adduct of the new group was found to lie on the path", "lowest_path_found": [{"point": "the reactants' complex", "molecules": "Ge₃H₈ + H₂O", "free_energy_at_25_C_kJ_per_mol": {"ωB97M-V": 11.9, "PBE0-D3(BJ)": 10.5, "r²SCAN-D4": 12.0, "LC-ωPBE-D3(BJ)": 11.4, "CCSD(T)": 12.8, "ωB97M-V in C-PCM": 20.7}, "energy_without_thermal_terms_by_ωB97M-V_kJ_per_mol": -11.3, "centre": "Ge2", "centre's_charge": 0.14, "centre's_neighbours": [{"atoms": "Ge2–H4", "group": "H, which leaves", "length_ang": 1.546, "bond_order": 0.97, "charge": -0.07}, {"atoms": "Ge2–Ge1", "group": "GeH₃", "length_ang": 2.436, "bond_order": 1.0, "charge": 0.28, "angle_from_the_leaving_atom": 110}, {"atoms": "Ge2–Ge3", "group": "GeH₃", "length_ang": 2.435, "bond_order": 1.0, "charge": 0.27, "angle_from_the_leaving_atom": 110}, {"atoms": "Ge2–H9", "group": "H", "length_ang": 1.547, "bond_order": 0.96, "charge": -0.08, "angle_from_the_leaving_atom": 107}]}, {"point": "saddle 1", "what": "Between the two ends of its descents, Ge2–O5 forms, Ge2–H4 breaks and H13 moves from O5 to H4.", "unstable_mode_per_cm": "792i", "that_mode_mostly_changes": ["H4–H13", "Ge2–H4"], "free_energy_at_25_C_kJ_per_mol": {"ωB97M-V": 212.4, "PBE0-D3(BJ)": 206.0, "r²SCAN-D4": 201.3, "LC-ωPBE-D3(BJ)": 222.2, "CCSD(T)": 229.9, "ωB97M-V in C-PCM": 212.8}, "energy_without_thermal_terms_by_ωB97M-V_kJ_per_mol": 192.9, "centre": "Ge2", "centre's_charge": 0.42, "centre's_neighbours": [{"atoms": "Ge2–H4", "group": "H, which leaves", "length_ang": 2.172, "bond_order": 0.3, "charge": -0.44}, {"atoms": "Ge2–Ge1", "group": "GeH₃", "length_ang": 2.431, "bond_order": 0.98, "charge": 0.31, "angle_from_the_leaving_atom": 84}, {"atoms": "Ge2–Ge3", "group": "GeH₃", "length_ang": 2.433, "bond_order": 0.97, "charge": 0.3, "angle_from_the_leaving_atom": 83}, {"atoms": "Ge2–O5", "group": "OH₂", "length_ang": 2.06, "bond_order": 0.43, "charge": -0.71, "hydrogen_bonds_accepted": 0, "angle_from_the_leaving_atom": 62}, {"atoms": "Ge2–H9", "group": "H", "length_ang": 1.566, "bond_order": 0.88, "charge": -0.12, "angle_from_the_leaving_atom": 150}], "other_changing_bonds": [{"atoms": "H4–H13", "length_ang": 1.259, "bond_order": 0.25}, {"atoms": "O5–H13", "length_ang": 1.069, "bond_order": 0.57}]}, {"point": "the products' complex", "molecules": "Ge₃H₈O + H₂", "free_energy_at_25_C_kJ_per_mol": {"ωB97M-V": 18.7, "PBE0-D3(BJ)": 22.9, "r²SCAN-D4": 14.8, "LC-ωPBE-D3(BJ)": 23.0, "CCSD(T)": 22.3, "ωB97M-V in C-PCM": 21.5}, "energy_without_thermal_terms_by_ωB97M-V_kJ_per_mol": 12.6, "centre": "Ge2", "centre's_charge": 0.58, "centre's_neighbours": [{"atoms": "Ge2–H4", "group": "H₂, which leaves", "length_ang": 3.492, "bond_order": 0, "charge": -0.0}, {"atoms": "Ge2–Ge1", "group": "GeH₃", "length_ang": 2.444, "bond_order": 0.96, "charge": 0.25}, {"atoms": "Ge2–Ge3", "group": "GeH₃", "length_ang": 2.444, "bond_order": 0.96, "charge": 0.25}, {"atoms": "Ge2–O5", "group": "OH", "length_ang": 1.844, "bond_order": 0.73, "charge": -0.89, "hydrogen_bonds_accepted": 0}, {"atoms": "Ge2–H9", "group": "H", "length_ang": 1.544, "bond_order": 0.95, "charge": -0.09}]}], "barrier": {"at_25_C_kJ_per_mol": {"ωB97M-V": 212.4, "PBE0-D3(BJ)": 206.0, "r²SCAN-D4": 201.3, "LC-ωPBE-D3(BJ)": 222.2, "CCSD(T)": 229.9, "ωB97M-V in C-PCM": 212.8}, "range_over_the_methods_kJ_per_mol": 28.6, "that_range_as_percent_of_ωB97M-V's_barrier": 13, "by_ωB97M-V_it_runs": "from the separate reactants to saddle 1", "its_parts_by_ωB97M-V_kJ_per_mol": {"energy_in_a_vacuum": 193.3, "the_continuum": -0.4, "zero_point_energy": -5.2, "thermal_enthalpy": -2.4, "minus_T_times_entropy": 27.1}, "the_same_rise_by_the_structures'_B3LYP-D4_kJ_per_mol": 217.2}, "rates": [{"celsius": 25, "barrier_by_ωB97M-V_kJ_per_mol": 212.4, "log10_of_the_rate_per_second_in_pure_water": {"ωB97M-V": -24.4, "PBE0-D3(BJ)": -23.3, "r²SCAN-D4": -22.5, "LC-ωPBE-D3(BJ)": -26.1, "CCSD(T)": -27.5, "ωB97M-V in C-PCM": -24.5}}, {"celsius": 80, "barrier_by_ωB97M-V_kJ_per_mol": 217.4, "log10_of_the_rate_per_second_in_pure_water": {"ωB97M-V": -19.3, "PBE0-D3(BJ)": -18.3, "r²SCAN-D4": -17.6, "LC-ωPBE-D3(BJ)": -20.7, "CCSD(T)": -21.9, "ωB97M-V in C-PCM": -19.3}}, {"celsius": 160, "barrier_by_ωB97M-V_kJ_per_mol": 224.5, "log10_of_the_rate_per_second_in_pure_water": {"ωB97M-V": -14.1, "PBE0-D3(BJ)": -13.3, "r²SCAN-D4": -12.8, "LC-ωPBE-D3(BJ)": -15.3, "CCSD(T)": -16.2, "ωB97M-V in C-PCM": -14.2}}], "net_reaction": {"about": "That bond's reaction with the neutral reagent, between separate molecules in the continuum with no explicit water, each at 1 mol/L but for water, which is pure. Against eight measured equilibria, ωB97M-V's net reactions are 28 kJ/mol (109%) too favourable for the four in which HF replaces a borate's OH, and 6 (47%) off on average for the rest.", "smiles": "O + [GeH3][GeH2][GeH3] >> [H][H] + [OH][GeH]([GeH3])[GeH3]", "free_energy_at_25_C_kJ_per_mol": {"ωB97M-V": 6.4, "PBE0-D3(BJ)": 11.6, "r²SCAN-D4": 1.1, "LC-ωPBE-D3(BJ)": 10.6, "CCSD(T)": 9.6, "ωB97M-V in C-PCM": 5.1}, "energy_without_thermal_terms_by_ωB97M-V_kJ_per_mol": 19.8}, "starts_in_the_search": 13255, "series": ["Ge–H, with H or GeH₃ on the centre, in which what changes is the number of GeH₃ groups on the centre", "MH–H with two M′H₃ groups, in which what changes is the elements M and M′", "GeH(GeH₃)₂–H with each etchant"], "structures_ang": {"the separate cluster": ["Ge 0.078 -1.775 1.013", "Ge -0.942 0.286 0.205", "Ge 0.616 1.564 -1.163", "H 1.325 -1.458 1.865", "H -0.905 -2.591 1.881", "H 0.518 -2.656 -0.175", "H -2.202 -0.053 -0.624", "H -1.400 1.145 1.406", "H -0.028 2.865 -1.689", "H 1.074 0.728 -2.376", "H 1.867 1.945 -0.344"], "the reactants' complex": ["Ge 1.157 1.751 0.012", "Ge 1.012 -0.667 0.268", "Ge -0.476 -1.622 -1.407", "H 2.419 -1.293 0.137", "O -2.285 0.521 1.725", "H -0.249 2.382 0.104", "H 1.752 2.114 -1.365", "H 2.040 2.390 1.106", "H 0.488 -1.007 1.683", "H 0.081 -1.368 -2.824", "H -1.873 -0.975 -1.317", "H -0.637 -3.146 -1.220", "H -1.762 1.118 1.166", "H -1.668 -0.198 1.932"], "saddle 1": ["Ge 1.143 -1.408 -1.466", "Ge -0.110 -0.453 0.387", "Ge 0.581 1.639 1.418", "H -0.914 0.872 -1.135", "O -2.127 -0.571 -0.015", "H 1.851 -0.266 -2.218", "H 0.164 -2.117 -2.420", "H 2.189 -2.430 -0.968", "H -0.340 -1.535 1.494", "H 1.351 2.474 0.378", "H -0.675 2.414 1.862", "H 1.477 1.392 2.652", "H -1.901 0.234 -0.681", "H -2.690 -0.245 0.713"], "the products' complex": ["Ge -0.737 1.898 0.819", "Ge 0.274 -0.315 1.046", "Ge 1.937 -0.825 -0.671", "H -1.719 -0.390 -1.821", "O -1.062 -1.583 0.965", "H 0.320 2.991 1.077", "H -1.893 2.077 1.825", "H -1.293 2.081 -0.608", "H 0.822 -0.557 2.469", "H 2.388 -2.297 -0.577", "H 3.171 0.084 -0.495", "H 1.344 -0.580 -2.073", "H -2.039 -1.038 -2.061", "H -1.514 -1.547 0.107"]}, "run_times": ["search by a learned potential (OrbMol-v2) plus a model of solvation, 3 runs (11 to 14 atoms): 18 to 758 s each on 16 vCPUs (AMD EPYC).", "convergence of saddles, with the descents to their ends, by B3LYP-D4 in C-PCM water, in PySCF (14 atoms): 415 s on 4 vCPUs (Intel Xeon).", "relaxation of the lowest candidates by B3LYP-D4 in C-PCM water, in PySCF, 6 runs (2 to 14 atoms): 12 to 257 s each on 4 vCPUs (AMD EPYC, Intel Xeon).", "vibrations by B3LYP-D4 in C-PCM water, in PySCF, 4 runs (12 to 14 atoms): 134 to 214 s each on 16 vCPUs (AMD EPYC, Intel Xeon).", "vibrations by B3LYP-D4 in C-PCM water, in PySCF, 3 runs (2 to 11 atoms): 4 to 227 s each on 4 vCPUs (AMD EPYC).", "search by a learned potential (OrbMol-v2) plus a model of solvation, 2 runs (2 to 3 atoms): 10 to 13 s each on 4 vCPUs (AMD EPYC).", "def2-TZVPD single points in PySCF, in four functionals in SMD water, and in ωB97M-V also in C-PCM and a vacuum, 7 runs (2 to 14 atoms): 5 to 204 s each on 4 vCPUs (AMD EPYC, Intel Xeon)."]}